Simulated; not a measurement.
{"formula": "Mg2RhGa", "space_group": "P6_3/mmc", "property": "relaxed structure and formation energy", "method": {"name": "r²SCAN", "program": "dft", "known_error": "On alloys and other crystals with few anions or none in our tests, it missed measured formation enthalpies by 0.05 eV per atom and volumes by 1.5% on average. Its competing phases and elements may have used one too. Put on one zero, their energies agreed within 0.13 meV per atom in nine of ten, but about one magnetic run in fifty ended in another state."}, "notes": ["A learned potential took the relaxation's first steps, and DFT finished it. No distortion of lower symmetry was looked for, except any that an order of spins or orbitals brings, so the crystal may be unstable against one.", "The hull is built from a list of measured and predicted phases of these elements, in the same method. Most of those were relaxed by a learned potential and then loosely by DFT, which in a few left the potential's cell as it was.", "In our tests the cohesive energies of 22 transition metals missed by 0.4 eV per atom on average, and a compound carries its elements' errors in proportion.", "The states at the Fermi level are averaged over about 0.1 eV.", "The formation energy is relative to hcp Mg, fcc Rh and α-Ga.", "Our list of phases has no other structure of this formula, so none was compared."], "structure": {"cell": {"a": 4.323, "c": 8.635}, "sites": [["Mg", "4f", "1/3", "2/3", 0.5832], ["Rh", "2c", "1/3", "2/3", 0.25], ["Ga", "2b", 0, 0, 0.25]], "relaxed_in": "r²SCAN", "before_relaxation": {"source": "a calculated one from the Alexandria database", "space_group": "P6_3/mmc", "cell": {"a": 4.386, "c": 8.545}, "sites": [["Mg", "4f", "1/3", "2/3", 0.5815], ["Rh", "2c", "1/3", "2/3", 0.25], ["Ga", "2b", 0, 0, 0.25]]}}, "values": {"formation_energy_eV_per_atom": -0.492, "energy_above_hull_meV_per_atom": 11, "cohesive_energy_eV_per_atom": 3.42, "band_gap_eV": 0.0, "states_at_fermi_level_per_eV_per_atom": 0.57, "unenhanced_sommerfeld_coefficient_mJ_per_K2_per_mol_of_atoms": 1.35, "density_g_per_cm3": 5.26, "volume_Å3_per_atom": 17.47, "magnetic_order": "none", "dimensions_of_bonding": 3, "is_polar": false, "nearest_neighbours_Å": {"Rh–Ga": 2.5, "Mg–Rh": 2.88}, "neighbours": {"Mg": "4 Rh at 2.88 Å, 4 Mg at 2.88 Å and 3 Ga at 2.88 Å", "Rh": "3 Ga at 2.50 Å and 8 Mg at 2.88 Å", "Ga": "3 Rh at 2.50 Å and 6 Mg at 2.88 Å"}, "lowest_mixture_of_other_formulas": [{"formula": "Mg3Rh2Ga2", "space_group": "R-3m", "share_of_atoms": 0.583, "formation_energy_eV_per_atom": -0.551, "structure_is_by_analogy": true}, {"formula": "Mg3RhGa", "space_group": "Cmcm", "share_of_atoms": 0.417, "formation_energy_eV_per_atom": -0.434, "structure_is_by_analogy": true}], "energy_above_that_mixture_meV_per_atom": 11}, "notes_on_the_results": {"notes": ["The relaxed crystal is itself among the listed phases, one from Alexandria.", "No lower state came from starting with parallel or opposed spins."]}, "run_times": {"relaxation_and_ground_state": ["The learned potential PET-MAD, first guess at the structure, which DFT may not use (8 atoms): 13 s on 4 vCPUs (AMD EPYC).", "r²SCAN single point, 7 runs: from 9 s (8 atoms, 256 k-points, light settings) to 20 s (16 atoms, 128 k-points, spin-polarised, light settings) on 4 vCPUs (AMD EPYC), summing to 91 s.", "r²SCAN single point, 2 runs (16 atoms, 128 k-points, spin-polarised, light settings): 9 to 14 s each on 16 vCPUs (AMD EPYC).", "r²SCAN relaxation (8 atoms, 405 k-points, 6 steps): 15 s on 4 vCPUs (AMD EPYC).", "r²SCAN single point with band energies (8 atoms, 405 k-points, bands at 147 k-points): 21 s on 4 vCPUs (AMD EPYC).", "Together these used 15 vCPU-minutes."]}}